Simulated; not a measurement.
{"formula": "Nb2CSb2", "space_group": "R-3m", "property": "orbital make-up of the electronic states", "method": {"name": "r²SCAN+rVV10, with Löwdin's projections of the states", "program": "our DFT code", "known_error": "In our tests on 61 crystals, our DFT code and VASP agreed within 0.05 eV on a centre and 1 point on a share nine times in ten, but another choice of orbitals often changes a share by 10 to 60% of itself, and typically moves a centre by 0.1 eV, or by 0.3 for an early metal's d and 0.7 for a metal's p."}, "notes": ["Our DFT code projects the states on free atoms' orbitals, made orthogonal by Löwdin's method, and our own script averages over energy, so counts and shares are approximate.", "A shell's centre is the mean energy of the middle 80% of its filled states, over all its element's atoms, and its marks are the means around their 10% and 90% points. Its count includes its share of the bonds, so a formally empty shell has one too.", "Energies are from the Fermi level, and states are counted down to −17 eV. A shell may have gaps between its marks, so its centre is a mean and needn't be a level. Weight in a distant band can pull a mark far out, and the centre too.", "Densities of states are of both spins, and are converged to about 5%, except beside narrow peaks and in dips. Those at the Fermi level are averaged over about 0.1 eV, so beside a steep edge they take in its tail.", "The rest of the states lies in shells that aren't named, such as most elements' outer s, or in no orbital, as between the atoms. Most metals' empty p shells aren't projected on, so their neighbours' counts and shares take in part of that weight.", "These states are calculated without spin–orbit coupling, which would split Sb 5p."], "structure": {"cell": {"a": 3.248, "c": 32.542}, "sites": [["Nb", "6c", 0, 0, 0.3687], ["C", "3a", 0, 0, 0], ["Sb", "6c", 0, 0, 0.2265]], "relaxed_in": "r²SCAN+rVV10", "starting_structure": "a calculated one, made by putting other elements into a structure from the Materials Project or the Crystallography Open Database and relaxing it with the learned potential PET-OMat"}, "values": {"filled_shells": {"Nb 4d": {"electrons_per_atom": 4.1, "centre_eV": -3.18, "lower_mark_eV": null, "upper_mark_eV": -0.5}, "C 2p": {"electrons_per_atom": 3.2, "centre_eV": -4.63, "lower_mark_eV": -5.8, "upper_mark_eV": -3.1}, "Sb 5s": {"electrons_per_atom": 1.8, "centre_eV": -8.89, "lower_mark_eV": -11.5, "upper_mark_eV": -2.7}, "Sb 5p": {"electrons_per_atom": 3.2, "centre_eV": -3.01, "lower_mark_eV": -7.2, "upper_mark_eV": -0.9}}, "states_at_the_fermi_level_per_eV_per_atom": 0.45, "mean_states_per_eV_per_atom_in_ranges_from_the_fermi_level": {"−1.5 to 0 eV": 0.5, "−0.3 to 0 eV": 0.57, "0 to 0.3 eV": 0.38, "0 to 1.5 eV": 0.5}, "shares_at_the_fermi_level_percent": {"Nb 4d": 60, "Sb 5p": 31, "C 2p": 4, "Sb 5s": 2, "the rest": 3}, "states_at_the_fermi_level_per_eV_per_atom_of_its_element": {"Nb 4d": 0.68, "C 2p": 0.084, "Sb 5s": 0.018, "Sb 5p": 0.35}}, "ground_state": {"method": "r²SCAN+rVV10", "program": "our DFT code", "energy_above_hull_meV_per_atom": 85, "magnetic_order": "none"}, "notes_on_the_results": {"notes": ["Part of Nb 4d lies far down, among the s bands, which pull its lower mark down to −8.1 eV, so that isn't given as a value.", "Within 1.5 eV of the Fermi level the density of states, per eV and atom and averaged over about 0.1 eV, is highest (0.88) at −1.45 eV. Within 1.5 eV of the Fermi level it is lowest (0.32) at −1.10 eV."]}, "run_times": {"this_property": ["Our DFT code, r²SCAN+rVV10 single point with density of states (5 atoms, 13×13×13 k-mesh, 23×23×23 k-mesh for the density of states): 23 s on 16 vCPUs (AMD EPYC)."]}}